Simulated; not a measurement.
{"property": "capture of carriers at a defect's level", "host": "β-Ga₂O₃", "formula": "Ga2O3", "space_group": "C2/m", "defect": "Sb on a site of Ga", "symbol": "Sb_Ga", "level": "(+1/0)", "lies_on": "site 2 of Ga's 2 kinds (6 O at a mean 2.00 Å in the crystal)", "series": ["Capture at the levels of Sb_Ga in β-Ga₂O₃", "Capture at the (+1/0) level of Sb_Ga in β-Ga₂O₃, alone and with a neighbouring defect", "Capture at the (+1/0) level of defects on a site of Ga in β-Ga₂O₃", "Capture at the (+1/0) level of Sb on a cation's site, in several hosts"], "method": "Every value is calculated by DFT, and not measured, in our plane-wave PAW DFT code. Each is under its method's name: the screened hybrid HSE06; DD-r²SCAN, which is r²SCAN with a share of 1/ε∞ = 0.265 of unscreened exact exchange; the middle-range hybrid HISS; or plain r²SCAN, whose gap is too narrow. The cell has 170 sites, on r²SCAN's lattice, with one mean-value k-point and smooth cutoffs centred on 510 eV (HSE06 and HISS) and 540 eV (DD-r²SCAN and r²SCAN). Each charge's start came from a search of many sites, shapes and spins in r²SCAN and HSE06. HSE06 relaxed those starts. To find two states that a downhill path joins, one charge's structure is then given the other charge and relaxed. Each method relaxed both states at those spins, and followed each along the line through the minima, with closed shells kept unpolarised. Lower electronic states were searched for at both minima's structures, and not at the other points. The points take a looser SCF tolerance than the default, which moved a test's energy by under 0.2 meV. Where the carrier leaves its orbital on the defect, the difference of the two curves is extended as a straight line. Levels have Kumagai and Oba's correction (Phys. Rev. B 89, 195205), and count from that method's own band edges. The ions beyond the cell are added, as a second vibration that a point charge displaces, to the relaxation energies, Huang–Rhys factors, light, barriers and cross-sections. Cross-sections follow Alkauskas, Yan and Van de Walle (Phys. Rev. B 90, 075202), on each method's anharmonic curves. All take HSE06's electron–phonon coupling with the bands within 26 meV of the edge, uncorrected for the cell's charge, and a point charge's Sommerfeld factor at HSE06's harmonic mean mass. That analysis is by our own code. There is no spin–orbit coupling, dispersion term, vibrational entropy or narrowing of the gap by vibrations.", "lab_check": {"result": "This kind missed most of the marks that were set before it was compared with measurements. Only its levels passed. The figures are HSE06's, mostly for Si, Ge and GaN, and no gate oxide or silicon nitride was checked.", "levels": "Passed in HSE06 and DD-r²SCAN, and missed in the other two. 55 of 57 were found, and missed by 0.13 eV on average (10% of the gap), and by up to 0.67. DD-r²SCAN's missed by 0.13, HISS's by 0.18 and r²SCAN's by 0.28. Differences within a host missed by 0.14 eV, which is 90% of their mean size, though those over 0.2 eV had the right sign in 93% of pairs. The only three in oxides (Ga₂O₃ and ZnO) were all about 0.4 eV too shallow (34 to 71% of their depth). HSE06's gaps of GaN and AlN are 8% too narrow, and the other hybrids' 5 to 16% too wide. Oxides' gaps may be further off.", "relaxation_energies": "Missed. 20 were too large by 0.17 eV on average (53% of the measured mean), as an offset and not a factor, and the other hybrids' were larger still. In GaN about 0.07 eV of that comes from how the measured ones are defined. Changes within a host were good to 28%, and those over 0.1 eV had the right sign in 96% of pairs. Ten phonon energies were 37% too low, largely as they leave out the ions beyond the cell.", "light": "Missed. All 16 energies were too low, by 0.45 eV on average (17%; DD-r²SCAN's missed by 12% and HISS's by 11%) and by up to 1.3 in ZnO, though changes over 0.2 eV within a host all had the right sign. Ten widths in GaN were within 11% on average, but their order was unreliable.", "cross_sections": "Missed badly. 30 of 44 got a value. The 16 that release under three times their relaxation energy were off by a median factor of 10, and by up to 10⁵. The other 14 were off by a median factor of about 6,000, and by up to 10¹⁰ or more, nearly all too low, as were all 7 at attractive centres.", "barriers": "Missed. The cross-sections' own had a value for only 11, which missed by 0.02 eV on average, or as much as their size. Of the 16 classical barriers on the curves, 8 were under 0.1 eV, and the rest were 0.12 to 2.3 eV. So a high barrier or a small cross-section here doesn't show that the real capture is slow."}, "known_error": "A random sample, of 69 levels of 25 defects, was repeated in HSE06 in a cell about twice as large, at one k-point. In gaps over 2 eV the levels moved by 0.3% of the gap on average, the relaxation energies by 1.5% of their mean and the barriers by 5% of theirs. In narrower gaps those were 1.3%, 7% and 27%, the last mostly in a few cases. Cross-sections typically moved under twofold, but at worst by over 10⁵ (in Ge). By the later, fuller set of those repeats, about one in nine distances between the minima, and one in seven Huang–Rhys factors, moved by 10% or more. Searching 26 crossings in all coordinates changed their barriers by about 20% of their mean, and lowered 5 by over 0.1 eV. In a small cell, VASP's HSE06 repeated 172 sums of the two relaxation energies to 0.3% of their mean in the wider gaps, and to 0.5% in the narrower. In one more it ended in another electronic state, and was 55% higher. A barrier that rests on an extended curve is rough. Searching 47 defects again, with three times the random moves, found a state that was over 0.1 eV lower at 5 of their 154 stable charges (3%), all in oxides.", "definitions": "Q is the mass-weighted distance along the straight line from the higher charge's minimum (x = 0) to the lower's (x = 1). A charge's relaxation energy is its energy at the other's structure above its own minimum. Its phonon energy is from the cell's curvature along Q about that minimum, and its Huang–Rhys factor counts the phonons in its relaxation. A barrier on the curves is the least classical energy at which the two states meet, with the carrier at its band's edge. Tunnelling or a crossing off the line can make a real activation energy far lower, and a repulsive centre's field adds to it. Marcus's is (released − λ)²/4λ, for the mean relaxation energy λ, where the two are within twofold. A capture is inverted if it releases more than the final charge's relaxation energy. Light's energies are vertical ones, between the level and that band's edge. They're given where they lie in the gap and both charges keep the carrier on the defect, and don't show that it glows. A width is at half height, for a Gaussian. It takes one vibration along the line for all those in the cell, and so is narrower than they would give wherever soft and stiff ones both take part. A cross-section is for direct capture by many phonons alone, into one final structure, and is the coefficient over √(3kT/m), with the density-of-states mass. It leaves out capture through excited or hydrogen-like states, other vibrations, Auger capture and light, so a real one can be far larger. The carrier is taken to be in its band, though many oxides trap holes by themselves. A host's atom between the sites, with an empty site beside it, has sometimes just swung aside by about 1 Å, with its bonds whole. A small v is a vacancy.", "notes_with_values_in_HSE06_unless_they_name_another_method": ["In this host HSE06 traps a hole with no defect, about 0.24 eV from its band's edge. So a defect binds one only by as much as its level is deeper than that.", "Some of these results are doubtful; see the notes after them."], "band_gap_eV": {"HSE06": 4.21, "DD-r²SCAN": 5.54, "HISS": 5.39, "r²SCAN": 3.02}, "level_above_valence_band_eV": {"HSE06": 3.33, "DD-r²SCAN": 4.08, "HISS": 3.97, "r²SCAN": 2.51}, "distance_between_the_minima_u½Å": {"HSE06": 2.25, "DD-r²SCAN": 2.43, "HISS": 2.52, "r²SCAN": 2.06}, "longest_move_of_an_atom_Å": {"HSE06": 0.21, "DD-r²SCAN": 0.24, "HISS": 0.25, "r²SCAN": 0.15}, "part_of_each_relaxation_energy_from_ions_beyond_the_cell_eV": 0.3, "states": [{"charge": 1, "net_spin_μB": 1, "structure_in_HSE06": "One Sb lies on a 6-fold site of Ga, with 6 O at 2.05 to 2.17 Å.", "relaxation_energy_eV": {"HSE06": 1.22, "DD-r²SCAN": 1.33, "HISS": 1.41, "r²SCAN": 1.09}, "phonon_energy_meV": {"HSE06": 38, "DD-r²SCAN": 38, "HISS": 38, "r²SCAN": 34}, "Huang_Rhys_factor": {"HSE06": 28.0, "DD-r²SCAN": 31.0, "HISS": 33.0, "r²SCAN": 27.0}}, {"charge": 0, "net_spin_μB": 0, "structure_in_HSE06": "One Sb lies on a 6-fold site of Ga, with 6 O at 2.11 to 2.38 Å.", "relaxation_is_a_rough_one_from_an_extended_curve_in": "r²SCAN", "relaxation_energy_eV": {"HSE06": 1.03, "DD-r²SCAN": 1.21, "HISS": 1.33, "r²SCAN": 0.87}, "phonon_energy_meV": {"HSE06": 39, "DD-r²SCAN": 38, "HISS": 39, "r²SCAN": 39}, "Huang_Rhys_factor": {"HSE06": 22.0, "DD-r²SCAN": 27.0, "HISS": 30.0, "r²SCAN": 18.0}}], "electron_capture": {"reaction": "Sb_Ga(+1) + e⁻ → Sb_Ga(0)", "centre": "attractive", "energy_released_eV": {"HSE06": 0.88, "DD-r²SCAN": 1.46, "HISS": 1.42, "r²SCAN": 0.51}, "barrier_rests_on_an_extended_curve_in": "DD-r²SCAN, HISS and r²SCAN", "barrier_on_the_curves_eV": {"HSE06": 0.01, "DD-r²SCAN": 0.02, "HISS": 0.0, "r²SCAN": 0.04}, "Marcus's_barrier_eV": {"HSE06": 0.01, "DD-r²SCAN": 0.01, "HISS": 0.0, "r²SCAN": 0.05}, "emitted_light_eV": {"DD-r²SCAN": 0.25, "HISS": 0.09}, "absorbed_light_that_frees_the_carrier_eV": {"HSE06": 2.1, "DD-r²SCAN": 2.79, "HISS": 2.83, "r²SCAN": 1.6}, "doubts_on_the_cross_section": "A value over 1.6e-13 cm² passes what s-wave scattering allows at 300 K, so it only shows that the capture is very fast.", "direct_multiphonon_cross_section_at_300_K_cm²": {"HSE06": 2.2e-12, "DD-r²SCAN": 2.1e-12, "HISS": 3.1e-12, "r²SCAN": 4.7e-13}, "its_range_among_the_hybrids_in_decades": 0.2, "in_HSE06": {"coupling_eV_per_u½Å": 0.24, "coupling_taken_at": "Sb_Ga(0)", "Sommerfeld_factor_at_300_K": 7.7, "coefficient_at_300_K_cm³_per_s": 5e-05, "cross_section_cm²": {"150 K": 4.9e-12, "450 K": 1.3e-12}, "its_activation_energy_near_300_K_eV": -0.03}}, "hole_capture": {"reaction": "Sb_Ga(0) + h⁺ → Sb_Ga(+1)", "centre": "neutral", "energy_released_eV": {"HSE06": 3.33, "DD-r²SCAN": 4.08, "HISS": 3.97, "r²SCAN": 2.51}, "Marcus's_barrier_eV": {"HSE06": 1.08, "DD-r²SCAN": 1.56, "HISS": 1.24, "r²SCAN": 0.6}, "emitted_light_eV": {"HSE06": 2.11, "DD-r²SCAN": 2.75, "HISS": 2.56, "r²SCAN": 1.42}, "its_width_at_0_K_eV": {"HSE06": 0.57, "DD-r²SCAN": 0.58, "HISS": 0.59, "r²SCAN": 0.56}, "absorbed_light_that_frees_the_carrier_eV": {"DD-r²SCAN": 5.29, "HISS": 5.3}, "doubts_on_the_cross_section": "The coupling along the line is very weak, as it is where symmetry forbids it, so other vibrations, or a band just past the edge, may carry the capture.", "direct_multiphonon_cross_section_at_300_K_cm²": {"HSE06": "under 1e-24", "DD-r²SCAN": "under 1e-24", "HISS": "under 1e-24", "r²SCAN": 3.8e-21}, "in_HSE06": {"coupling_eV_per_u½Å": 0.0029, "coupling_taken_at": "Sb_Ga(+1)", "Sommerfeld_factor_at_300_K": 1.0}}, "agreement_between_methods": {"the_level_lies": {"in the gap's upper half": "HSE06, DD-r²SCAN, HISS and r²SCAN"}, "the_lower_barrier_on_the_curves_is": {"the electron's": "HSE06, DD-r²SCAN, HISS and r²SCAN"}, "the_electron's_capture_is": {"not inverted": "HSE06 and r²SCAN", "inverted": "DD-r²SCAN and HISS"}, "the_hole's_capture_is": {"inverted": "HSE06, DD-r²SCAN, HISS and r²SCAN"}, "range_of_λ_among_the_hybrids_as_percent_of_its_mean": 20}, "atoms_in_HSE06": {"orbital_that_takes_the_carrier": "By Löwdin's projections at x = 0.5 and one k-point, which can make like atoms differ, it has 32% on Sb1 (mostly s), 9% on O3 (mostly p), 8% on O6 (mostly p), 8% on O5 (mostly p), 8% on O1 (mostly p) and 8% on O2 (mostly p), and 4% on the half of the atoms that is furthest from the defect.", "bonds_and_near_distances_that_change_most_Å_from_+1_to_0": ["O5–Sb1 2.171 → 2.381", "O6–Sb1 2.172 → 2.379", "O4–Sb1 2.093 → 2.238", "O5–Ga1 2.115 → 2.015", "O6–Ga2 2.114 → 2.017", "O3–Sb1 2.068 → 2.160"], "columns": "atom | place at x = 0, in Å from the defect's middle | move to x = 1, in Å | moments at x = 0 and 1, in μB | Bader charges likewise", "nearest_atoms": ["Sb1 | 0.00 0.00 0.00 | 0.07 0.00 0.02 | 0.27 0.00 | 2.58 2.10", "O1 | -0.38 1.62 1.19 | -0.03 0.05 0.02 | 0.10 0.00 | -1.31 -1.33", "O2 | -0.38 -1.62 1.20 | -0.03 -0.05 0.03 | 0.10 0.00 | -1.31 -1.33", "O3 | 2.03 0.00 0.37 | 0.14 0.00 0.12 | 0.09 0.00 | -1.32 -1.35", "O4 | -1.97 0.00 -0.70 | -0.06 0.00 -0.07 | 0.08 0.00 | -1.33 -1.35", "O5 | 0.14 1.59 -1.47 | -0.03 0.19 -0.08 | 0.09 0.00 | -1.33 -1.35", "O6 | 0.14 -1.59 -1.47 | -0.03 -0.19 -0.08 | 0.09 0.00 | -1.33 -1.35", "Ga1 | -0.01 3.13 -0.04 | 0.00 -0.01 -0.02 | 0.01 0.00 | 2.05 2.05", "Ga2 | -0.01 -3.13 -0.03 | 0.00 0.01 -0.01 | 0.01 0.00 | 2.05 2.05"]}, "curves_in_HSE06": {"columns": "x | Q in u½Å | the cell's energy in eV above its own minimum, of Sb_Ga(+1) | of Sb_Ga(0). Brackets mark a point that the curve leaves out, as one charge's electrons are changing their state there or before it, and a dash one that wasn't obtained.", "points": ["-1.74 | -3.92 | 2.286 | –", "-0.94 | -2.11 | 0.470 | (1.580)", "-0.39 | -0.88 | 0.115 | (1.115)", "0.00 | 0.00 | 0.000 | 0.731", "0.25 | 0.56 | 0.057 | 0.458", "0.50 | 1.12 | 0.230 | 0.218", "0.75 | 1.69 | 0.520 | 0.057", "1.00 | 2.25 | 0.919 | 0.000", "1.40 | 3.14 | 1.755 | 0.146", "1.80 | 4.06 | 2.845 | 0.594", "2.24 | 5.04 | 4.218 | 1.387", "2.72 | 6.12 | (5.846) | 2.582"]}, "host_crystal": {"primitive_cell_Å": ["0.0000 3.0398 0.0000", "-1.3888 0.0000 5.6410", "6.1283 -1.5199 0.0022"], "supercell_matrix": [[-2, -2, -1], [-4, 1, 0], [1, -1, -2]], "nearest_image_Å": 12.6, "means_over_directions_in_r²SCAN": {"optical_permittivity": 3.78, "static_permittivity": 11.0, "mean_longitudinal_optical_phonon_meV": 80}, "masses_of_one_band_and_valley_in_HSE06": {"electron": {"density_of_states": 0.27, "harmonic_mean": 0.27}, "hole": {"density_of_states": 3.7, "harmonic_mean": 3.6}}}, "notes_on_the_results": {"notes_with_values_in_HSE06_unless_they_name_another_method": ["Sb_Ga(+1) is never the lowest charge (a negative U), by at least 0.22 eV: +2 and 0 are equal at 3.54 eV from the valence band's edge."]}, "run_times": ["HSE06 relaxation and search for lower electronic states in our DFT code, 3 runs (170 atoms): 20 to 27 s each on one H100.", "HSE06 in our DFT code: both charges' relaxations, the points of both curves, and the searches for lower electronic states (170 atoms): 167 s on one H100.", "HSE06 relaxation of the perfect supercell, and band edges in the primitive cell, in our DFT code (170 atoms): 19 s on one H200.", "HSE06 electron–phonon couplings with the band edges in our DFT code (170 atoms): 164 s on one H100.", "DD-r²SCAN in our DFT code: both charges' relaxations, the points of both curves, and the searches for lower electronic states (170 atoms): 221 s on one H100.", "DD-r²SCAN relaxation of the perfect supercell, and band edges in the primitive cell, in our DFT code (170 atoms): 17 s on one H200.", "HISS in our DFT code: both charges' relaxations, the points of both curves, and the searches for lower electronic states (170 atoms): 230 s on one H100.", "HISS relaxation of the perfect supercell, and band edges in the primitive cell, in our DFT code (170 atoms): 51 s on one H200.", "r²SCAN in our DFT code: both charges' relaxations, the points of both curves, and the searches for lower electronic states (170 atoms): 818 s on 32 vCPUs (AMD EPYC 9755).", "r²SCAN relaxation of the perfect supercell, and band edges in the primitive cell, in our DFT code (170 atoms): 20 s on 32 vCPUs (AMD EPYC)."]}